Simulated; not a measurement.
{"property": "capture of carriers at a defect's level", "host": "Hf₀.₅Zr₀.₅O₂ in hafnia's polar orthorhombic form, with Hf and Zr in alternate (001) planes", "formula": "HfZrO4", "space_group": "Pc", "defect": "La on a site of Hf next to a vacancy of O", "symbol": "La_Hf–v_O", "level": "(+1/0)", "lies_on": "site 2 of O's 4 kinds (2 Hf and 1 Zr at a mean 2.11 Å in the crystal)", "series": ["Capture at the levels of La_Hf–v_O in Hf₀.₅Zr₀.₅O₂ in hafnia's polar orthorhombic form, with Hf and Zr in alternate (001) planes", "Capture at the (+1/0) level of La_Hf in Hf₀.₅Zr₀.₅O₂ in hafnia's polar orthorhombic form, with Hf and Zr in alternate (001) planes, alone and with a neighbouring defect", "Capture at the (+1/0) level of v_O in Hf₀.₅Zr₀.₅O₂ in hafnia's polar orthorhombic form, with Hf and Zr in alternate (001) planes, alone and with a neighbouring defect"], "method": "Every value is calculated by DFT, and not measured, in our plane-wave PAW DFT code. Each is under its method's name: the screened hybrid HSE06; DD-r²SCAN, which is r²SCAN with a share of 1/ε∞ = 0.205 of unscreened exact exchange; the middle-range hybrid HISS; or plain r²SCAN, whose gap is too narrow. The cell has 144 sites, on r²SCAN's lattice, with one mean-value k-point and smooth cutoffs centred on 510 eV (HSE06 and HISS) and 540 eV (DD-r²SCAN and r²SCAN). Each charge's start came from a search of many sites, shapes and spins in r²SCAN and HSE06, on an earlier build. HSE06 relaxed those starts. To find two states that a downhill path joins, one charge's structure is then given the other charge and relaxed. Each method relaxed both states at those spins, and followed each along the line through the minima, with closed shells kept unpolarised. Lower electronic states were searched for at both minima's structures, and not at the other points. The points take a looser SCF tolerance than the default, which moved a test's energy by under 0.2 meV. Where the carrier leaves its orbital on the defect, the difference of the two curves is extended as a straight line. Levels have Kumagai and Oba's correction (Phys. Rev. B 89, 195205), and count from that method's own band edges. The ions beyond the cell are added, as a second vibration that a point charge displaces, to the relaxation energies, Huang–Rhys factors, light, barriers and cross-sections. Cross-sections follow Alkauskas, Yan and Van de Walle (Phys. Rev. B 90, 075202), on each method's anharmonic curves. All take HSE06's electron–phonon coupling with the bands within 26 meV of the edge, uncorrected for the cell's charge, and a point charge's Sommerfeld factor at HSE06's harmonic mean mass. That analysis is by our own code. There is no spin–orbit coupling, dispersion term, vibrational entropy or narrowing of the gap by vibrations.", "lab_check": {"result": "This kind missed most of the marks that were set before it was compared with measurements. Only its levels passed. The figures are HSE06's, mostly for Si, Ge and GaN, and no gate oxide or silicon nitride was checked.", "levels": "Passed in HSE06 and DD-r²SCAN, and missed in the other two. 55 of 57 were found, and missed by 0.13 eV on average (10% of the gap), and by up to 0.67. DD-r²SCAN's missed by 0.13, HISS's by 0.18 and r²SCAN's by 0.28. Differences within a host missed by 0.14 eV, which is 90% of their mean size, though those over 0.2 eV had the right sign in 93% of pairs. The only three in oxides (Ga₂O₃ and ZnO) were all about 0.4 eV too shallow (34 to 71% of their depth). HSE06's gaps of GaN and AlN are 8% too narrow, and the other hybrids' 5 to 16% too wide. Oxides' gaps may be further off.", "relaxation_energies": "Missed. 20 were too large by 0.17 eV on average (53% of the measured mean), as an offset and not a factor, and the other hybrids' were larger still. In GaN about 0.07 eV of that comes from how the measured ones are defined. Changes within a host were good to 28%, and those over 0.1 eV had the right sign in 96% of pairs. Ten phonon energies were 37% too low, largely as they leave out the ions beyond the cell.", "light": "Missed. All 16 energies were too low, by 0.45 eV on average (17%; DD-r²SCAN's missed by 12% and HISS's by 11%) and by up to 1.3 in ZnO, though changes over 0.2 eV within a host all had the right sign. Ten widths in GaN were within 11% on average, but their order was unreliable.", "cross_sections": "Missed badly. 30 of 44 got a value. The 16 that release under three times their relaxation energy were off by a median factor of 10, and by up to 10⁵. The other 14 were off by a median factor of about 6,000, and by up to 10¹⁰ or more, nearly all too low, as were all 7 at attractive centres.", "barriers": "Missed. The cross-sections' own had a value for only 11, which missed by 0.02 eV on average, or as much as their size. Of the 16 classical barriers on the curves, 8 were under 0.1 eV, and the rest were 0.12 to 2.3 eV. So a high barrier or a small cross-section here doesn't show that the real capture is slow."}, "known_error": "A random sample, of 69 levels of 25 defects, was repeated in HSE06 in a cell about twice as large, at one k-point. In gaps over 2 eV the levels moved by 0.3% of the gap on average, the relaxation energies by 1.5% of their mean and the barriers by 5% of theirs. In narrower gaps those were 1.3%, 7% and 27%, the last mostly in a few cases. Cross-sections typically moved under twofold, but at worst by over 10⁵ (in Ge). By the later, fuller set of those repeats, about one in nine distances between the minima, and one in seven Huang–Rhys factors, moved by 10% or more. Searching 26 crossings in all coordinates changed their barriers by about 20% of their mean, and lowered 5 by over 0.1 eV. In a small cell, VASP's HSE06 repeated 172 sums of the two relaxation energies to 0.3% of their mean in the wider gaps, and to 0.5% in the narrower. In one more it ended in another electronic state, and was 55% higher. A barrier that rests on an extended curve is rough. Searching 61 defects again, with three times the random moves, found a lower state at 7 of their 183 stable charges (4%).", "definitions": "Q is the mass-weighted distance along the straight line from the higher charge's minimum (x = 0) to the lower's (x = 1). A charge's relaxation energy is its energy at the other's structure above its own minimum. Its phonon energy is from the cell's curvature along Q about that minimum, and its Huang–Rhys factor counts the phonons in its relaxation. A barrier on the curves is the least classical energy at which the two states meet, with the carrier at its band's edge. Tunnelling or a crossing off the line can make a real activation energy far lower, and a repulsive centre's field adds to it. Marcus's is (released − λ)²/4λ, for the mean relaxation energy λ, where the two are within twofold. A capture is inverted if it releases more than the final charge's relaxation energy. Light's energies are vertical ones, between the level and that band's edge. They're given where they lie in the gap and both charges keep the carrier on the defect, and don't show that it glows. A width is at half height, for a Gaussian. It takes one vibration along the line for all those in the cell, and so is narrower than they would give wherever soft and stiff ones both take part. A cross-section is for direct capture by many phonons alone, into one final structure, and is the coefficient over √(3kT/m), with the density-of-states mass. It leaves out capture through excited or hydrogen-like states, other vibrations, Auger capture and light, so a real one can be far larger. The carrier is taken to be in its band, though many oxides trap holes by themselves. A host's atom between the sites, with an empty site beside it, has sometimes just swung aside by about 1 Å, with its bonds whole. A small v is a vacancy.", "notes_with_values_in_HSE06_unless_they_name_another_method": ["In this host HSE06 traps a hole with no defect, about 0.35 eV from its band's edge. So a defect binds one only by as much as its level is deeper than that."], "band_gap_eV": {"HSE06": 5.62, "DD-r²SCAN": 6.33, "HISS": 6.49, "r²SCAN": 4.47}, "level_above_valence_band_eV": {"HSE06": 3.92, "DD-r²SCAN": 4.25, "HISS": 4.54, "r²SCAN": 3.13}, "distance_between_the_minima_u½Å": {"HSE06": 2.87, "DD-r²SCAN": 2.88, "HISS": 2.9, "r²SCAN": 2.86}, "longest_move_of_an_atom_Å": {"HSE06": 0.28, "DD-r²SCAN": 0.28, "HISS": 0.28, "r²SCAN": 0.28}, "part_of_each_relaxation_energy_from_ions_beyond_the_cell_eV": 0.29, "states": [{"charge": 1, "net_spin_μB": 0, "structure_in_HSE06": "One La lies on a 7-fold site of Hf, with 7 O at 2.28 to 2.76 Å. A 3-fold site of O is empty, 1.86 Å from the La.", "relaxation_energy_eV": {"HSE06": 1.08, "DD-r²SCAN": 1.1, "HISS": 1.16, "r²SCAN": 1.01}, "phonon_energy_meV": {"HSE06": 28, "DD-r²SCAN": 28, "HISS": 29, "r²SCAN": 27}, "Huang_Rhys_factor": {"HSE06": 32.0, "DD-r²SCAN": 32.0, "HISS": 33.0, "r²SCAN": 30.0}}, {"charge": 0, "net_spin_μB": 1, "structure_in_HSE06": "One La lies on a 7-fold site of Hf, with 7 O at 2.30 to 2.81 Å. A 3-fold site of O is empty, 1.82 Å from the La.", "relaxation_energy_eV": {"HSE06": 1.08, "DD-r²SCAN": 1.12, "HISS": 1.16, "r²SCAN": 1.0}, "phonon_energy_meV": {"HSE06": 30, "DD-r²SCAN": 30, "HISS": 31, "r²SCAN": 28}, "Huang_Rhys_factor": {"HSE06": 30.0, "DD-r²SCAN": 31.0, "HISS": 32.0, "r²SCAN": 29.0}}], "electron_capture": {"reaction": "La_Hf–v_O(+1) + e⁻ → La_Hf–v_O(0)", "centre": "attractive", "energy_released_eV": {"HSE06": 1.7, "DD-r²SCAN": 2.08, "HISS": 1.96, "r²SCAN": 1.34}, "barrier_rests_on_an_extended_curve_in": "DD-r²SCAN and r²SCAN", "barrier_on_the_curves_eV": {"r²SCAN": 0.03}, "Marcus's_barrier_eV": {"HSE06": 0.09, "DD-r²SCAN": 0.21, "HISS": 0.14, "r²SCAN": 0.03}, "emitted_light_eV": {"HSE06": 0.62, "DD-r²SCAN": 0.96, "HISS": 0.79, "r²SCAN": 0.34}, "its_width_at_0_K_eV": {"HSE06": 0.49, "DD-r²SCAN": 0.5, "HISS": 0.51}, "absorbed_light_that_frees_the_carrier_eV": {"HSE06": 2.77, "DD-r²SCAN": 3.19, "HISS": 3.11, "r²SCAN": 2.35}, "doubts_on_the_cross_section": "A value over 2.4e-14 cm² passes what s-wave scattering allows at 300 K, so it only shows that the capture is very fast.", "direct_multiphonon_cross_section_at_300_K_cm²": {"HSE06": 2.2e-14, "DD-r²SCAN": 9.1e-16, "HISS": 6.3e-15, "r²SCAN": 1.3e-13}, "its_range_among_the_hybrids_in_decades": 1.4, "in_HSE06": {"coupling_eV_per_u½Å": 0.034, "coupling_taken_at": "La_Hf–v_O(0)", "Sommerfeld_factor_at_300_K": 9.2, "coefficient_at_300_K_cm³_per_s": 1.9e-07, "cross_section_cm²": {"150 K": 2.3e-14, "450 K": 2.5e-14}, "its_activation_energy_near_300_K_eV": 0.01}}, "hole_capture": {"reaction": "La_Hf–v_O(0) + h⁺ → La_Hf–v_O(+1)", "centre": "neutral", "energy_released_eV": {"HSE06": 3.92, "DD-r²SCAN": 4.25, "HISS": 4.54, "r²SCAN": 3.13}, "barrier_on_the_curves_eV": {"DD-r²SCAN": "over 2.5", "HISS": "over 2.5"}, "Marcus's_barrier_eV": {"HSE06": 1.88, "DD-r²SCAN": 2.22, "HISS": 2.46, "r²SCAN": 1.11}, "emitted_light_eV": {"HSE06": 2.85, "DD-r²SCAN": 3.14, "HISS": 3.38, "r²SCAN": 2.11}, "its_width_at_0_K_eV": {"HSE06": 0.5, "DD-r²SCAN": 0.51, "HISS": 0.52, "r²SCAN": 0.49}, "absorbed_light_that_frees_the_carrier_eV": {"HSE06": 5.0, "DD-r²SCAN": 5.37, "HISS": 5.7, "r²SCAN": 4.13}, "doubts_on_the_cross_section": "In HSE06 the capture releases over three times its relaxation energy, where one vibration gives far too little, and other routes usually take over. The coupling along the line is very weak, as it is where symmetry forbids it, so other vibrations, or a band just past the edge, may carry the capture.", "direct_multiphonon_cross_section_at_300_K_cm²": {"HSE06": "under 1e-24", "DD-r²SCAN": "under 1e-24", "HISS": "under 1e-24", "r²SCAN": "under 1e-24"}, "in_HSE06": {"coupling_eV_per_u½Å": 0.0001, "coupling_taken_at": "La_Hf–v_O(+1)", "Sommerfeld_factor_at_300_K": 1.0}}, "agreement_between_methods": {"the_level_lies": {"in the gap's upper half": "HSE06, DD-r²SCAN, HISS and r²SCAN"}, "the_lower_barrier_on_the_curves_is": {"the electron's": "HSE06, DD-r²SCAN, HISS and r²SCAN"}, "the_electron's_capture_is": {"inverted": "HSE06, DD-r²SCAN, HISS and r²SCAN"}, "the_hole's_capture_is": {"inverted": "HSE06, DD-r²SCAN, HISS and r²SCAN"}, "range_of_λ_among_the_hybrids_as_percent_of_its_mean": 8}, "atoms_in_HSE06": {"orbital_that_takes_the_carrier": "By Löwdin's projections at x = 0.5 and one k-point, which can make like atoms differ, it has 33% on Zr1 (mostly d), 25% on La1 (mostly d) and 13% on Hf1 (mostly d), and 3% on the half of the atoms that is furthest from the defect.", "bonds_and_near_distances_that_change_most_Å_from_+1_to_0": ["Zr1–Hf1 3.839 → 3.598", "Hf1–O11 2.947 → 3.140", "Zr2–O1 2.346 → 2.166", "Zr1–La1 3.838 → 3.696", "Hf1–La1 3.769 → 3.668", "O10–Zr1 2.098 → 2.193", "Hf2–O1 2.423 → 2.332", "O9–Hf3 2.306 → 2.243", "O7–La1 2.431 → 2.492"], "shortest_distances_between_a_vacancy's_neighbours_Å": ["Hf–La 3.77 → 3.67 (3.77 in the perfect crystal)", "Zr–Hf 3.84 → 3.60 (3.43 in the perfect crystal)", "Zr–La 3.84 → 3.70 (3.72 in the perfect crystal)"], "columns": "atom | place at x = 0, in Å from the defect's middle | move to x = 1, in Å | moments at x = 0 and 1, in μB | Bader charges likewise", "nearest_atoms": ["La1 | 0.38 -0.77 0.37 | -0.02 0.02 -0.03 | 0.00 0.22 | 2.17 2.05", "O1 | -1.06 2.76 -0.90 | -0.04 0.27 -0.03 | 0.00 0.04 | -1.41 -1.43", "O2 | -0.97 -2.04 1.70 | -0.01 0.00 0.00 | 0.00 0.00 | -1.36 -1.36", "O4 | 1.12 0.16 2.40 | 0.00 -0.01 0.00 | 0.00 0.00 | -1.34 -1.34", "Hf1 | -2.33 1.86 0.45 | 0.10 0.00 -0.08 | 0.00 0.17 | 2.73 2.64", "Zr1 | 0.24 1.89 -2.40 | -0.05 -0.05 0.10 | 0.00 0.32 | 2.69 2.37", "O5 | -1.17 -2.01 -1.00 | -0.01 -0.02 0.00 | 0.00 0.00 | -1.38 -1.38", "O6 | 1.64 -2.35 -0.97 | 0.00 -0.01 -0.01 | 0.00 0.00 | -1.38 -1.38", "O7 | 1.77 -2.28 1.67 | 0.01 -0.02 0.01 | 0.00 0.01 | -1.36 -1.37", "O8 | -1.42 0.66 1.91 | -0.04 0.01 0.05 | 0.00 0.01 | -1.40 -1.41", "O9 | -2.84 0.11 -0.42 | -0.06 -0.01 0.03 | 0.00 0.02 | -1.39 -1.40", "Hf2 | 0.52 4.10 0.36 | 0.00 0.02 -0.01 | 0.00 0.01 | 2.78 2.78", "O10 | 1.77 2.78 -3.52 | 0.00 -0.01 0.03 | 0.00 0.01 | -1.38 -1.39", "Zr2 | -2.47 4.15 -2.16 | 0.00 0.00 -0.03 | 0.00 0.01 | 2.74 2.74", "O11 | -4.12 0.17 2.07 | -0.05 -0.05 0.05 | 0.00 0.00 | -1.39 -1.38", "Hf3 | -4.75 -0.93 0.35 | 0.00 0.01 0.00 | 0.00 0.00 | 2.78 2.78"]}, "curves_in_HSE06": {"columns": "x | Q in u½Å | the cell's energy in eV above its own minimum, of La_Hf–v_O(+1) | of La_Hf–v_O(0). Brackets mark a point that the curve leaves out, as one charge's electrons are changing their state there or before it, and a dash one that wasn't obtained.", "points": ["-1.84 | -5.28 | 2.602 | –", "-1.35 | -3.88 | 1.401 | –", "-0.88 | -2.54 | 0.599 | (2.145)", "-0.42 | -1.22 | 0.138 | 1.503", "0.00 | 0.00 | 0.000 | 0.790", "0.25 | 0.72 | 0.049 | 0.456", "0.50 | 1.43 | 0.196 | 0.207", "0.75 | 2.15 | 0.442 | 0.053", "1.00 | 2.87 | 0.789 | 0.000", "1.41 | 4.04 | 1.579 | 0.148", "1.82 | 5.22 | 2.655 | 0.608", "2.23 | 6.41 | 4.026 | 1.406", "2.67 | 7.65 | 5.751 | 2.604"]}, "host_crystal": {"primitive_cell_Å": ["0.0000 5.0511 0.0000", "-0.0077 0.0000 5.0781", "5.2654 0.0000 -0.0080"], "supercell_matrix": [[-2, 1, -1], [1, -2, -1], [-1, -2, 1]], "nearest_image_Å": 12.5, "means_over_directions_in_r²SCAN": {"optical_permittivity": 4.88, "static_permittivity": 23.6, "mean_longitudinal_optical_phonon_meV": 83}, "masses_of_one_band_and_valley_in_HSE06": {"electron": {"density_of_states": 1.8, "harmonic_mean": 1.8}, "hole": {"density_of_states": 2.5, "harmonic_mean": 1.7}}}, "run_times": ["HSE06 relaxation and search for lower electronic states in our DFT code, 3 runs (143 atoms): 27 to 34 s each on one H100.", "HSE06 in our DFT code: both charges' relaxations, the points of both curves, and the searches for lower electronic states (143 atoms): 188 s on one H100.", "HSE06 relaxation of the perfect supercell, and band edges in the primitive cell, in our DFT code (144 atoms): 24 s on one H200.", "HSE06 electron–phonon couplings with the band edges in our DFT code (143 atoms): 144 s on one H100.", "DD-r²SCAN in our DFT code: both charges' relaxations, the points of both curves, and the searches for lower electronic states (143 atoms): 264 s on one H100.", "DD-r²SCAN relaxation of the perfect supercell, and band edges in the primitive cell, in our DFT code (144 atoms): 24 s on one H200.", "HISS in our DFT code: both charges' relaxations, the points of both curves, and the searches for lower electronic states (143 atoms): 274 s on one H100.", "HISS relaxation of the perfect supercell, and band edges in the primitive cell, in our DFT code (144 atoms): 34 s on one H200.", "r²SCAN in our DFT code: both charges' relaxations, the points of both curves, and the searches for lower electronic states (143 atoms): 996 s on 32 vCPUs (Intel Xeon 6975P-C).", "r²SCAN relaxation of the perfect supercell, and band edges in the primitive cell, in our DFT code (144 atoms): 17 s on 32 vCPUs (AMD EPYC)."]}